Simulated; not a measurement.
{"formula": "CsCeIn2I6", "space_group": "R3", "property": "refractive index and optical absorption", "method": {"name": "r²SCAN+U by independent particles, moved to HSE06's gap, without excitons, local fields, phonons or spin–orbit coupling", "program": "dft", "known_error": "We have no test on magnets, and in our tests on 54 other crystals with direct gaps over 1.2 eV, it missed the refractive index measured below the gap by 3% on average."}, "notes": ["In a magnet one shift for all transitions is crude, and those within an ion's own shell, which colour many such crystals, are missing. If p, d or f levels of I form a band edge, spin–orbit coupling mixes them, which can brighten a weak or forbidden transition, though not one that parity forbids. r²SCAN+U misplaces the f levels of Ce, so the transitions from or to them are unreliable.", "Spin–orbit coupling, which is left out, splits a partly filled f shell, and may change the gap and this spectrum markedly.", "The onsets share the error of HSE06's gap. We have no test on such magnets, and in our tests on 44 magnetic insulators of 3d metals HSE06 missed the measured gap by 0.7 eV on average.", "The remaining notes are on the crystal's structure and ground state.", "In our tests on UO₂, CeO₂ and CeF₃, the gap in r²SCAN+U was about 1 to 3 eV too narrow (against the measured gaps in Chen and Kaltsoyannis, J. Phys. Chem. C 126, 11426, 2022; Lukens et al., Chemical Science, 2023; and Itoh et al., Journal of Luminescence, 2009).", "r²SCAN+U can choose the wrong magnetic order, or give one to a crystal that really has none."], "caution": "The crystal's structure or ground state is in some doubt; see the notes after the results.", "values": {"refractive_index_at_long_wavelengths": 1.94, "electronic_permittivity": 3.78, "refractive_index_at_589_nm": 2.02, "refractive_index_at_589_nm_by_polarisation": {"across c": 2.02, "along c": 2.01}, "birefringence_at_long_wavelengths": 0.009, "birefringence_at_589_nm": 0.013, "abbe_number": 17, "onset_of_direct_absorption_at_1_per_μm_eV": 3.28, "onset_above_band_gap_eV": 0.42, "onset_of_direct_absorption_at_10_per_μm_eV": 4.42, "direct_absorption_at_589_nm_per_μm": 0, "efficiency_of_an_ideal_solar_cell_0.5_μm_thick_by_direct_absorption_percent": 1.4}, "structure": {"cell": {"a": 8.74, "c": 23.256}, "sites": [["Cs", "3a", 0, 0, 0], ["Ce", "3a", 0, 0, 0.4814], ["In", "3a", 0, 0, 0.2896], ["In", "3a", 0, 0, 0.8059], ["I", "9b", 0.0128, 0.3088, 0.5546], ["I", "9b", 0.027, 0.6088, 0.0608]], "relaxed_in": "r²SCAN+U (U = 1 eV on Ce)", "starting_structure": "a calculated one from the Alexandria database"}, "ground_state": {"method": "r²SCAN+U", "program": "dft", "energy_above_hull_meV_per_atom": 39, "magnetic_order": "ferromagnetic", "kind_of_order_is_decided_in_this_method": false}, "notes_on_the_results": {"notes": ["Every transition is moved up by 1.42 eV, which makes the least direct gap 2.91 eV, as in HSE06. The band gap in HSE06 is 2.85 eV, and without a phonon or the flip of a spin nothing is absorbed between the two.", "The transition across r²SCAN+U's least direct gap, at Γ, is forbidden or nearly so: its Kane energy 2|p|²/m is under 0.01 eV. The first transition at that point whose mean Kane energy is 1 eV or more lies 1.18 eV higher.", "Direct absorption that is under 1 per μm, but can still matter in a thick piece, begins at the least direct gap of 2.91 eV.", "The polarisations' onsets lie close together: their spread, from where one reaches 1 per μm to where all do, is 0.06 eV.", "Up to 10 eV, the mean ε₂, smoothed by 0.1 eV, has peaks of 5.0 at 5.1 eV and 6.2 at 6.2 eV.", "Sunlight (AM1.5G) offers 2.7 mA/cm² above the band gap of 2.85 eV, of which a film 500 nm thick on a mirror, with no reflection at its front, absorbs 0.6 by direct transitions. With only the radiative loss of a perfect absorber with that gap, a film's efficiency would be 1.4%.", "The remaining notes are on the crystal's structure and ground state.", "The magnetic order is undecided, since the lowest states are too close to rank with confidence. The spins lie 8.7 Å or more apart and hardly couple, so they would be paramagnetic at all but the lowest temperatures."]}, "run_times": {"this_property": ["HSE06 single point with band energies (10 atoms, 16 k-points, bands at 3 k-points, spin-polarised): 5.6 min on 16 vCPUs (Intel Xeon).", "r²SCAN+U single point with independent-particle optics, 2 runs (10 atoms, 108 k-points, spin-polarised): 1.7 min (1 k-point for the optics, 33 empty bands) and 44 min (95 empty bands, k·p interpolation between the k-points) on 16 vCPUs (Intel Xeon).", "Together these used 14 vCPU-hours."]}}